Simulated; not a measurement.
{"formula": "Mn6CoIr", "space_group": "Cmmm", "property": "magnetic moments under pressure", "method": {"name": "r²SCAN, from cells of slightly less and more volume with the shape and atoms relaxed, at 0 K", "program": "dft", "known_error": "In our tests of r²SCAN on three strongly magnetic metals, the net moment's fall with pressure was within 12% of the measured one in two of them, but three times too small in YFe₂, and in 29 crystals whose d ln m/d ln V was 1 or more, another meta-GGA found no magnetic order in half, and typically differed by a factor of two in the rest."}, "notes": ["r²SCAN can give V, Cr or Mn moments that are too large, or that the real metal lacks, and may then make it far too soft. In one test, on ten metals in which a third or more of the atoms were of those elements and had at least 1 μB, three bulk moduli were 24 to 43% below the measured ones, and the rest within 18%.", "The values leave out spin–orbit coupling.", "The remaining notes are on the crystal's structure and ground state.", "r²SCAN puts the magnetic metals Cr, Fe and Co too low in energy beside many of their compounds, so one that has been made can seem unstable, most of all where that element is among its competing phases.", "A non-collinear magnetic order, of which none was calculated, may be lower.", "r²SCAN can give a metal moments that are too large, or that the real one lacks, and can choose the wrong order.", "r²SCAN's large moments on Mn made several metals' volumes over 5% too large in our tests."], "values": {"log_moment_slope_with_log_volume": 1.02, "hydrostatic_bulk_modulus_GPa": 83.6}, "structure": {"cell": {"a": 6.812, "b": 7.995, "c": 3.993}, "sites": [["Mn", "4e", 0.25, 0.25, 0], ["Mn", "4h", 0.2342, 0, 0.5], ["Mn", "4j", 0, 0.2605, 0.5], ["Co", "2a", 0, 0, 0], ["Ir", "2b", 0.5, 0, 0]], "relaxed_in": "r²SCAN", "starting_structure": "a calculated one from the Alexandria database"}, "ground_state": {"method": "r²SCAN", "program": "dft", "energy_above_hull_meV_per_atom": 45, "magnetic_order": "ferrimagnetic"}, "notes_on_the_results": {"notes": ["With 0.5% less and more volume (steps of 0.005 in ln V), and the shape and atoms relaxed, in the same magnetic order, the pressure changes by +0.385 and −0.451 GPa, which is a bulk modulus of 83.6 GPa. Each 1% of volume changes a by −0.83%, b by 0.91% and c by 0.92%.", "The integral of the spin density's size, which is 3.12 μB per atom, changes by −0.52% when squeezed and by +0.50% when stretched, so d ln m/d ln V is 1.02. The net moment changes by −0.1004 and +0.0994 μB per formula unit.", "The usual steps of 2%, with a looser tolerance on the forces, were set aside, since their pressures changed unevenly. That may be the crystal's own response, in which case these results hold only for small changes of volume, or it may be numerical, as where a run ends in a higher electronic state. Even at the small step the two sides' moduli differ by about a tenth or more, so their mean is rough.", "The three cells that give the values were all relaxed in the DFT code. The run times, inputs and messages also cover those of the larger steps.", "The remaining notes are on the crystal's structure and ground state.", "The crystal's relaxation began in space group P4/mmm with 8 atoms in the primitive cell, and didn't keep that symmetry."]}, "run_times": {"this_property": ["r²SCAN relaxation in a fixed cell, 8 runs (8 atoms, 900 k-points, spin-polarised): from 17 s (1 step) to 45 s (4 steps) on 16 vCPUs (AMD EPYC), summing to 3.3 min.", "r²SCAN relaxation in a fixed cell, 5 runs (8 atoms, 900 k-points, spin-polarised, 3 steps): 1.8 to 4.0 min each on 4 vCPUs (Intel Xeon), summing to 14 min.", "Together these used 1.8 vCPU-hours."]}}